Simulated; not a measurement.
{"formula": "LaMgNi8B2", "space_group": "P6/mmm", "property": "plasma frequency and Fermi velocity", "method": {"name": "r²SCAN", "program": "The DFT code and BoltzTraP2 26.3.1", "known_error": "In our tests on 28 metals, its plasma frequencies missed the measured ones by 13% in the median and were mostly too high, most of all in the magnets Fe and FeSn, at 1.7 and 2.6 times the measured."}, "notes": ["BoltzTraP2 interpolated the bands from 126 irreducible k-points. The sums over the Fermi surface are at 300 K, without spin–orbit coupling. The plasma frequency is Drude's, unscreened. All electrons are taken to have one mean free path λ, which isn't calculated. Correlations that make electrons heavier are left out."], "structure": {"cell": {"a": 4.951, "c": 6.821}, "sites": [["La", "1a", 0, 0, 0], ["Mg", "1b", 0, 0, 0.5], ["Ni", "2c", "1/3", "2/3", 0], ["Ni", "6i", 0.5, 0, 0.3003], ["B", "2d", "1/3", "2/3", 0.5]], "relaxed_in": "r²SCAN", "starting_structure": "a calculated one, made by putting other elements into a structure from the Materials Project or the Crystallography Open Database and relaxing it with the learned potential PET-OMat"}, "values": {"plasma_frequency_eV": 2.92, "rms_fermi_velocity_1e5_m_per_s": 3.93, "resistivity_times_mean_free_path_1e-16_ohm_m2": 23.4, "lowest_plasma_frequency_eV": 2.13, "highest_plasma_frequency_eV": 4.07, "resistivity_times_mean_free_path_along_best_axis_1e-16_ohm_m2": 12.2, "resistivity_times_mean_free_path_along_worst_axis_1e-16_ohm_m2": 42.9}, "ground_state": {"method": "r²SCAN", "program": "dft", "energy_above_hull_meV_per_atom": 0, "magnetic_order": "none"}, "notes_on_the_results": {"notes": ["The plasma frequency is 2.13 eV in the ab plane and 4.07 along c, with a root mean square of 2.92. On their own k-mesh, these sums have 0.26 states per eV and atom at the Fermi level.", "The resistivity times λ is 42.9 × 10⁻¹⁶ Ω m² in the ab plane and 12.2 along c, with a harmonic mean of 23.4."]}, "run_times": {"this_property": ["r²SCAN single point with band energies (12 atoms, 384 k-points, bands at 56 k-points): 16 s on 4 vCPUs (AMD EPYC).", "r²SCAN single point with band energies, 2 runs (12 atoms, 384 k-points): 11 s (bands at 126 k-points) and 19 s (bands at 320 k-points) on 16 vCPUs (AMD EPYC).", "BoltzTraP2, band interpolation and Boltzmann transport, 2 runs (12 atoms, 9 bands): 4 s (56 irreducible k-points) and 5 s (126 irreducible k-points) on 4 vCPUs (AMD EPYC).", "Together these used 9.7 vCPU-minutes."]}}